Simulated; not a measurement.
{"formula": "GdHBrCl", "space_group": "P-3m1", "property": "electric field gradients and quadrupole couplings", "method": {"name": "r²SCAN+rVV10", "program": "dft", "known_error": "In our tests on 74 crystals, none a known magnet or with a U, 83 quadrupole couplings lay typically 10% from the measured ones, but small ones can be far off, and in four salts with nearly degenerate d orbitals Fe's Mössbauer splittings were mostly 1.6 to 3 times too large."}, "notes": ["The gradients are for atoms at rest. Vzz is the tensor's principal value of largest size. A coupling is the size of eQVzz/h, for the isotope's tabulated quadrupole moment Q (Stone, IAEA, INDC(NDS)-0833, 2021).", "Spin–orbit coupling is left out, which can move the gradients at and beside Gd. In our tests it moved some heavy elements' by next to nothing, and Bi's in Bi₂Se₃ by over half.", "The gradient at Gd is less sure than the known error says: in our tests on three metals, Gd's was 0.4 to 1.6 times the measured one.", "The gradients are those of the magnetic state, whose order, uneven filling of the orbitals or slight distortion can give a site a gradient or an asymmetry that the structure's symmetry forbids. Where it makes a site's atoms differ, the largest is given. An NQR line leaves out the hyperfine field of that order, which would split it.", "Our tests had no ²H.", "The remaining notes are on the crystal's structure and ground state.", "The gap of a halide in r²SCAN+rVV10 is typically 25 to 35% too narrow, by our tests.", "r²SCAN+rVV10 can choose the wrong magnetic order, or give one to a crystal that really has none."], "structure": {"cell": {"a": 3.824, "c": 13.444}, "sites": [["Gd", "2c", 0, 0, 0.2379], ["H", "2d", "1/3", "2/3", 0.2394], ["Br", "2d", "1/3", "2/3", 0.6178], ["Cl", "2d", "1/3", "2/3", 0.8911]], "relaxed_in": "r²SCAN+rVV10", "starting_structure": "a calculated one from the Open Quantum Materials Database"}, "values": {"sites": {"Gd": {"Vzz_1e21_V_per_m2": 11.3, "asymmetry": 0.0, "isotope": "155Gd", "quadrupole_coupling_size_MHz": 346, "highest_NQR_line_MHz": 173}, "H": {"Vzz_1e21_V_per_m2": -0.51, "asymmetry": 0.0, "isotope": "2H", "quadrupole_coupling_size_MHz": 0.035, "highest_NQR_line_MHz": 0.026}, "Br": {"Vzz_1e21_V_per_m2": 4.08, "asymmetry": 0.0, "isotope": "79Br", "quadrupole_coupling_size_MHz": 30.5, "highest_NQR_line_MHz": 15.2}, "Cl": {"Vzz_1e21_V_per_m2": 0.23, "asymmetry": 0.03, "Vzz_axis": "along c", "isotope": "35Cl", "quadrupole_coupling_size_MHz": 0.461, "highest_NQR_line_MHz": 0.231}}}, "ground_state": {"method": "r²SCAN+rVV10", "program": "dft", "energy_above_hull_meV_per_atom": 0, "magnetic_order": "antiferromagnetic"}, "notes_on_the_results": {"notes": ["Among the atoms of Cl, Vzz lies along 2 different directions.", "By Löwdin's projections, Cl's p orbital along the axis of Vzz holds 1.80 electrons, and the two across it 1.80 each on average. These counts move charge from anions to cations, so they compare only between sites with like neighbours, and to about 0.03 electron. In our tests an imbalance of under 0.2 electron followed the gradient poorly."]}, "run_times": {"this_property": ["r²SCAN+rVV10 single point with electric field gradients (32 atoms, 72 k-points, spin-polarised): 98 s on 16 vCPUs (Intel Xeon).", "r²SCAN+rVV10 single point (32 atoms, 72 k-points, spin-polarised): 2.9 min on 16 vCPUs (Intel Xeon).", "Together these used 73 vCPU-minutes."]}}